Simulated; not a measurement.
{"formula": "Pd5AlSn", "space_group": "P4/mmm", "property": "orbital make-up of the electronic states", "method": {"name": "r²SCAN, with Löwdin's projections of the states", "program": "our DFT code", "known_error": "In our tests on 61 crystals, our DFT code and VASP agreed within 0.05 eV on a centre and 1 point on a share nine times in ten, but another choice of orbitals often changes a share by 10 to 60% of itself, and typically moves a centre by 0.1 eV, or by 0.3 for an early metal's d and 0.7 for a metal's p."}, "notes": ["Our DFT code projects the states on free atoms' orbitals, made orthogonal by Löwdin's method, and our own script averages over energy, so counts and shares are approximate.", "A shell's centre is the mean energy of the middle 80% of its filled states, over all its element's atoms, and its marks are the means around their 10% and 90% points. Its count includes its share of the bonds, so a formally empty shell has one too.", "Energies are from the Fermi level, and states are counted down to −12 eV, or −17 for Al 3p, Sn 5s and Sn 5p. A shell may have gaps between its marks, so its centre is a mean and needn't be a level. Weight in a distant band can pull a mark far out, and the centre too.", "Densities of states are of both spins, and are converged to about 5%, except beside narrow peaks and in dips. Those at the Fermi level are averaged over about 0.1 eV, so beside a steep edge they take in its tail.", "The rest of the states lies in shells that aren't named, such as most elements' outer s, or in no orbital, as between the atoms. Most metals' empty p shells aren't projected on, so their neighbours' counts and shares take in part of that weight.", "These states are calculated without spin–orbit coupling, which would split Sn 5p."], "values": {"filled_shells": {"Pd 4d": {"electrons_per_atom": 9.4, "centre_eV": -2.77, "lower_mark_eV": -4.6, "upper_mark_eV": -1.1}, "Al 3p": {"electrons_per_atom": 2.0, "centre_eV": -3.12, "lower_mark_eV": -5.3, "upper_mark_eV": -0.4}, "Sn 5s": {"electrons_per_atom": 1.4, "centre_eV": -7.74, "lower_mark_eV": -9.4, "upper_mark_eV": -1.1}, "Sn 5p": {"electrons_per_atom": 2.4, "centre_eV": -4.04, "lower_mark_eV": -5.6, "upper_mark_eV": -0.9}}, "states_at_the_fermi_level_per_eV_per_atom": 0.3, "mean_states_per_eV_per_atom_in_ranges_from_the_fermi_level": {"−1.5 to 0 eV": 0.9, "−0.3 to 0 eV": 0.39, "0 to 0.3 eV": 0.24, "0 to 1.5 eV": 0.26}, "shares_at_the_fermi_level_percent": {"Pd 4d": 41, "Al 3p": 22, "Sn 5p": 13, "Sn 5s": 5, "the rest": 19}, "states_at_the_fermi_level_per_eV_per_atom_of_its_element": {"Pd 4d": 0.17, "Al 3p": 0.47, "Sn 5s": 0.11, "Sn 5p": 0.26}}, "structure": {"cell": {"a": 4.049, "c": 6.858}, "sites": [["Pd", "1a", 0, 0, 0], ["Pd", "4i", 0, 0.5, 0.2863], ["Al", "1b", 0, 0, 0.5], ["Sn", "1c", 0.5, 0.5, 0]], "relaxed_in": "r²SCAN", "starting_structure": "a calculated one from the Alexandria database"}, "ground_state": {"method": "r²SCAN", "program": "our DFT code", "energy_above_hull_meV_per_atom": 79, "magnetic_order": "none"}, "notes_on_the_results": {"notes": ["Within 1.5 eV of the Fermi level the density of states, per eV and atom and averaged over about 0.1 eV, is highest (1.83) at the lower end of that range. Within 1.5 eV of the Fermi level it is lowest (0.20) at +0.50 eV."]}, "run_times": {"this_property": ["Our DFT code, r²SCAN single point with density of states (7 atoms, 405 k-points, 2,560-point k-mesh for the density of states): 50 s on 4 vCPUs (Intel Xeon)."]}}